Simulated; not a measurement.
{"formula": "CH3O3PSn", "space_group": "P2_1/c", "property": "band gap under pressure", "method": {"name": "r²SCAN+rVV10, from cells of slightly less and more volume with the shape and atoms relaxed, at 0 K", "program": "dft", "known_error": "In our tests of r²SCAN on nine mostly stiff crystals without moments, the gap's dE/d ln V was on average 1.0 eV from the measured one and its dE/dP 7 meV per GPa, though a soft crystal's error per GPa can be many times that."}, "notes": ["Its molecules, chains or layers are only weakly bound to one another, so the modulus, and any slope per GPa, is rough.", "The slopes leave out spin–orbit coupling, which can change them.", "The remaining notes are on the crystal's structure and ground state.", "The gap in r²SCAN+rVV10 is typically 20 to 30% too narrow, by our tests."], "values": {"gap_slope_with_pressure_meV_per_GPa": -82.1, "gap_slope_with_log_volume_eV": 1.36, "least_direct_gap_slope_with_log_volume_eV": 1.36, "hydrostatic_bulk_modulus_GPa": 16.6}, "structure": {"cell": {"a": 4.56, "b": 15.077, "c": 6.539, "beta": 100.24}, "sites": [["Sn", "4e", 0.0681, 0.1617, 0.2743], ["H", "4e", 0.2978, 0.5372, 0.6154], ["H", "4e", 0.366, 0.0276, 0.7013], ["H", "4e", 0.3891, 0.1047, 0.9106], ["C", "4e", 0.4882, 0.5738, 0.6996], ["P", "4e", 0.3633, 0.6581, 0.8548], ["O", "4e", 0.151, 0.7176, 0.7063], ["O", "4e", 0.2125, 0.6123, 0.0179], ["O", "4e", 0.3613, 0.212, 0.5409]], "relaxed_in": "r²SCAN+rVV10", "starting_structure": "a measured one from the Crystallography Open Database"}, "ground_state": {"method": "r²SCAN+rVV10", "program": "dft", "energy_above_hull_meV_per_atom": 0, "band_gap_eV": 4.13, "band_gap_with_spin_orbit_eV": 4.11, "magnetic_order": "none"}, "notes_on_the_results": {"notes": ["With 2% less and more volume (steps of 0.02 in ln V), and the shape and atoms relaxed, the pressure changes by +0.36 and −0.30 GPa, which is a bulk modulus of 16.6 GPa. Each 1% of volume changes a by 0.16%, b by 0.54% and c by 0.32%, and the angles too.", "The r²SCAN+rVV10 gap changes by −27 meV when squeezed and by +27 meV when stretched, so dE/d ln V is 1.36 eV and dE/dP is −82.1 meV per GPa.", "The gap stays direct, so the least direct gap has nearly the same slope."]}, "run_times": {"this_property": ["r²SCAN+rVV10 relaxation in a fixed cell, 7 runs (36 atoms, 96 k-points): from 18 s (1 step) to 56 s (8 steps) on 16 vCPUs (AMD EPYC), summing to 4.7 min.", "r²SCAN+rVV10 single point with band energies, 3 runs (36 atoms, 20 k-points, bands at 52 k-points): 14 to 17 s each on 16 vCPUs (AMD EPYC), summing to 47 s.", "Together these used 88 vCPU-minutes."]}}